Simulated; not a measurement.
{"formula": "YGaSi", "space_group": "I4_1md", "property": "electric field gradients and quadrupole couplings", "method": {"name": "r²SCAN", "program": "dft", "known_error": "In our tests on 74 crystals, 83 quadrupole couplings of various elements lay typically 10% from the measured ones, and within 25% four times in five, though small ones can be far off."}, "notes": ["The gradients are for atoms at rest. Vzz is the tensor's principal value of largest size. A coupling is the size of eQVzz/h, for the isotope's tabulated quadrupole moment Q (Stone, IAEA, INDC(NDS)-0833, 2021)."], "caution": "Some of these results are doubtful; see the notes after them.", "values": {"sites": {"Y": {"Vzz_1e21_V_per_m2": -0.47, "asymmetry": 0.8}, "Ga": {"Vzz_1e21_V_per_m2": -1.06, "asymmetry": 0.87, "Vzz_axis": "at right angles to c", "isotope": "69Ga", "quadrupole_coupling_size_MHz": 4.39, "highest_NQR_line_MHz": 2.45}, "Si": {"Vzz_1e21_V_per_m2": -1.71, "asymmetry": 0.43}}}, "structure": {"cell": {"a": 4.096, "c": 14.074}, "sites": [["Y", "4a", 0, 0, 0], ["Ga", "4a", 0, 0, 0.4167], ["Si", "4a", 0, 0, 0.5829]], "relaxed_in": "r²SCAN", "starting_structure": "a calculated one from the Alexandria database"}, "ground_state": {"method": "r²SCAN", "program": "dft", "energy_above_hull_meV_per_atom": 7, "magnetic_order": "none"}, "notes_on_the_results": {"notes": ["By Löwdin's projections, Ga's p orbital along the axis of Vzz holds 0.94 electrons, and the two across it 0.77 each on average. These counts move charge from anions to cations, so they compare only between sites with like neighbours, and to about 0.03 electron. In our tests an imbalance of under 0.2 electron followed the gradient poorly.", "At Y and Si, a coarser mesh of k-points may change the gradient by up to a quarter, or by 0.04 × 10²¹ V/m² where it is small.", "Where the asymmetry is near 1, Vzz's sign and axis say little.", "The remaining notes are on the crystal's structure and ground state.", "The crystal lies 7 meV per atom above another structure of this formula, one from Alexandria in space group Imma."]}, "run_times": {"this_property": ["r²SCAN single point with electric field gradients (6 atoms, 3,200 k-points): 13 s on 16 vCPUs (AMD EPYC).", "r²SCAN single point with electric field gradients (6 atoms, 1,728 k-points): 26 s on 4 vCPUs (AMD EPYC).", "r²SCAN single point (6 atoms, 800 k-points): 16 s on 4 vCPUs (AMD EPYC).", "Together these used 6.3 vCPU-minutes."]}}